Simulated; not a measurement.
{"formula": "Sc11Mg9Co4", "space_group": "Cmmm", "property": "a calculation that gave no result", "of": {"calculation": "a calculation of field gradients", "settings": {"element": "Sc", "spin_orbit": false}}, "method": {"name": "a calculation of field gradients, for the crystal as relaxed in r²SCAN", "program": "dft"}, "notes": ["The remaining notes are on the crystal's structure and ground state.", "r²SCAN puts the magnetic metals Cr, Fe and Co too low in energy beside many of their compounds, so one that has been made can seem unstable, most of all where that element is among its competing phases.", "r²SCAN can give a metal moments that are too large, or that the real one lacks, and can choose the wrong order."], "structure": {"cell": {"a": 14.01, "b": 20.947, "c": 3.4}, "sites": [["Sc", "2a", 0, 0, 0], ["Sc", "4g", 0.3047, 0, 0], ["Sc", "4i", 0, 0.1533, 0], ["Sc", "4i", 0, 0.3624, 0], ["Sc", "8p", 0.2372, 0.3387, 0], ["Mg", "2c", 0.5, 0, 0.5], ["Mg", "8q", 0.1129, 0.2511, 0.5], ["Mg", "8q", 0.1455, 0.0735, 0.5], ["Co", "8q", 0.1348, 0.4068, 0.5]], "relaxed_in": "r²SCAN", "starting_structure": "a calculated one from the Alexandria database"}, "ground_state": {"method": "r²SCAN", "program": "dft", "energy_above_hull_meV_per_atom": 61, "magnetic_order": "ferrimagnetic", "kind_of_order_is_decided_in_this_method": false}, "notes_on_the_results": {"notes": ["The electrons settled in another state when they were calculated again."]}, "run_times": {"this_calculation": ["r²SCAN single point with electric field gradients, 3 runs (24 atoms, 360 k-points, spin-polarised): 2.8 to 3.0 min each on 16 vCPUs (AMD EPYC), summing to 8.6 min."]}}